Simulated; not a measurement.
{"formula": "C20H22B2N2O14", "space_group": "P-1", "property": "electric field gradients and quadrupole couplings", "method": {"name": "r²SCAN+rVV10", "program": "dft", "known_error": "In our tests on 74 crystals, 83 quadrupole couplings of various elements lay typically 10% from the measured ones, and within 25% four times in five, though small ones can be far off."}, "notes": ["The gradients are for atoms at rest. Vzz is the tensor's principal value of largest size. A coupling is the size of eQVzz/h, for the isotope's tabulated quadrupole moment Q (Stone, IAEA, INDC(NDS)-0833, 2021). A site's number counts its element's sites in the structure's order.", "Our tests had no ²H, and no ¹⁴N in a molecule. Where water or a CH₃, NH₃ or NH₄ group turns, a measured coupling is an average, and can be far smaller.", "The remaining notes are on the crystal's structure and ground state.", "In a crystal of molecules, the gap in r²SCAN+rVV10 was typically 35 to 45% narrower than by G₀W₀ in our tests."], "caution": "Some of these results are doubtful; see the notes after them.", "values": {"sites": {"C1": {"Vzz_1e21_V_per_m2": -3.42, "asymmetry": 0.83}, "C2": {"Vzz_1e21_V_per_m2": 3.95, "asymmetry": 0.27}, "C3": {"Vzz_1e21_V_per_m2": 3.56, "asymmetry": 0.22}, "C4": {"Vzz_1e21_V_per_m2": -3.26, "asymmetry": 0.75}, "C5": {"Vzz_1e21_V_per_m2": 2.43, "asymmetry": 0.57}, "C6": {"Vzz_1e21_V_per_m2": 2.58, "asymmetry": 0.47}, "C7": {"Vzz_1e21_V_per_m2": 3.53, "asymmetry": 0.24}, "C8": {"Vzz_1e21_V_per_m2": 5.02, "asymmetry": 0.41}, "C9": {"Vzz_1e21_V_per_m2": 3.54, "asymmetry": 0.49}, "C10": {"Vzz_1e21_V_per_m2": 3.45, "asymmetry": 0.43}, "H1": {"Vzz_1e21_V_per_m2": 2.71, "asymmetry": 0.08, "isotope": "2H", "quadrupole_coupling_size_MHz": 0.187, "highest_NQR_line_MHz": 0.144}, "H2": {"Vzz_1e21_V_per_m2": 2.74, "asymmetry": 0.02, "isotope": "2H", "quadrupole_coupling_size_MHz": 0.189, "highest_NQR_line_MHz": 0.143}, "H3": {"Vzz_1e21_V_per_m2": 2.8, "asymmetry": 0.05, "isotope": "2H", "quadrupole_coupling_size_MHz": 0.193, "highest_NQR_line_MHz": 0.147}, "H4": {"Vzz_1e21_V_per_m2": 2.88, "asymmetry": 0.06, "isotope": "2H", "quadrupole_coupling_size_MHz": 0.199, "highest_NQR_line_MHz": 0.152}, "H5": {"Vzz_1e21_V_per_m2": 1.77, "asymmetry": 0.22, "isotope": "2H", "quadrupole_coupling_size_MHz": 0.122, "highest_NQR_line_MHz": 0.098}, "H6": {"Vzz_1e21_V_per_m2": 2.78, "asymmetry": 0.04, "isotope": "2H", "quadrupole_coupling_size_MHz": 0.192, "highest_NQR_line_MHz": 0.146}, "H7": {"Vzz_1e21_V_per_m2": 0.76, "asymmetry": 0.62, "isotope": "2H", "quadrupole_coupling_size_MHz": 0.053, "highest_NQR_line_MHz": 0.048}, "H8": {"Vzz_1e21_V_per_m2": 3.66, "asymmetry": 0.13, "isotope": "2H", "quadrupole_coupling_size_MHz": 0.253, "highest_NQR_line_MHz": 0.198}, "H9": {"Vzz_1e21_V_per_m2": 3.28, "asymmetry": 0.09, "isotope": "2H", "quadrupole_coupling_size_MHz": 0.227, "highest_NQR_line_MHz": 0.175}, "H10": {"Vzz_1e21_V_per_m2": 3.77, "asymmetry": 0.12, "isotope": "2H", "quadrupole_coupling_size_MHz": 0.26, "highest_NQR_line_MHz": 0.203}, "H11": {"Vzz_1e21_V_per_m2": 3.06, "asymmetry": 0.08, "isotope": "2H", "quadrupole_coupling_size_MHz": 0.212, "highest_NQR_line_MHz": 0.163}, "B": {"Vzz_1e21_V_per_m2": 2.98, "asymmetry": 0.24, "Vzz_axis": "at 90° to its shortest bond (to O)", "isotope": "11B", "quadrupole_coupling_size_MHz": 2.92, "highest_NQR_line_MHz": 1.48}, "O1": {"Vzz_1e21_V_per_m2": -14.1, "asymmetry": 0.26, "isotope": "17O", "quadrupole_coupling_size_MHz": 8.74, "highest_NQR_line_MHz": 2.59}, "O2": {"Vzz_1e21_V_per_m2": -13.5, "asymmetry": 0.3, "isotope": "17O", "quadrupole_coupling_size_MHz": 8.36, "highest_NQR_line_MHz": 2.47}, "O3": {"Vzz_1e21_V_per_m2": 9.46, "asymmetry": 0.12, "isotope": "17O", "quadrupole_coupling_size_MHz": 5.86, "highest_NQR_line_MHz": 1.75}, "O4": {"Vzz_1e21_V_per_m2": 10.9, "asymmetry": 0.37, "isotope": "17O", "quadrupole_coupling_size_MHz": 6.73, "highest_NQR_line_MHz": 1.97}, "O5": {"Vzz_1e21_V_per_m2": 10.7, "asymmetry": 0.63, "isotope": "17O", "quadrupole_coupling_size_MHz": 6.62, "highest_NQR_line_MHz": 1.86}, "O6": {"Vzz_1e21_V_per_m2": -13.9, "asymmetry": 0.77, "isotope": "17O", "quadrupole_coupling_size_MHz": 8.58, "highest_NQR_line_MHz": 2.36}, "O7": {"Vzz_1e21_V_per_m2": 10.0, "asymmetry": 0.07, "isotope": "17O", "quadrupole_coupling_size_MHz": 6.19, "highest_NQR_line_MHz": 1.86}, "N": {"Vzz_1e21_V_per_m2": -2.23, "asymmetry": 0.81, "isotope": "14N", "quadrupole_coupling_size_MHz": 1.1, "highest_NQR_line_MHz": 1.05}}}, "structure": {"cell": {"a": 3.545, "b": 10.158, "c": 15.127, "alpha": 103.14, "beta": 90.65, "gamma": 99.06}, "sites": [["C", "2i", 0.0014, 0.0345, 0.3202], ["C", "2i", 0.0167, 0.6304, 0.0495], ["C", "2i", 0.0527, 0.3071, 0.4037], ["C", "2i", 0.0913, 0.7435, 0.6845], ["C", "2i", 0.1126, 0.399, 0.0414], ["C", "2i", 0.129, 0.5352, 0.0933], ["C", "2i", 0.1494, 0.0807, 0.4087], ["C", "2i", 0.1756, 0.2188, 0.4526], ["C", "2i", 0.2245, 0.2762, 0.0702], ["C", "2i", 0.2551, 0.5945, 0.1929], ["H", "2i", 0.0281, 0.0712, 0.7177], ["H", "2i", 0.0324, 0.7345, 0.089], ["H", "2i", 0.0672, 0.4152, 0.4339], ["H", "2i", 0.1922, 0.6813, 0.7258], ["H", "2i", 0.2455, 0.9173, 0.79], ["H", "2i", 0.2445, 0.0076, 0.4423], ["H", "2i", 0.3875, 0.3969, 0.191], ["H", "2i", 0.3742, 0.0517, 0.0875], ["H", "2i", 0.4098, 0.4366, 0.6556], ["H", "2i", 0.3865, 0.065, 0.9213], ["H", "2i", 0.4073, 0.7677, 0.3404], ["B", "2i", 0.3334, 0.2765, 0.5547], ["O", "2i", 0.1729, 0.163, 0.0169], ["O", "2i", 0.228, 0.7147, 0.2278], ["O", "2i", 0.2974, 0.4079, 0.5932], ["O", "2i", 0.3792, 0.2911, 0.1505], ["O", "2i", 0.3884, 0.5167, 0.2375], ["O", "2i", 0.4901, -0.0021, 0.1229], ["O", "2i", 0.4962, 0.1923, 0.596], ["N", "2i", 0.1146, 0.8771, 0.7237]], "relaxed_in": "r²SCAN+rVV10", "starting_structure": "a measured one from the Crystallography Open Database"}, "ground_state": {"method": "r²SCAN+rVV10", "program": "dft", "energy_above_hull_meV_per_atom": 185, "magnetic_order": "none"}, "notes_on_the_results": {"notes": ["By Löwdin's projections, B's p orbital along the axis of Vzz holds 0.50 electrons, and the two across it 0.66 each on average. These counts move charge from anions to cations, so they compare only between sites with like neighbours, and to about 0.03 electron. In our tests an imbalance of under 0.2 electron followed the gradient poorly.", "Where the asymmetry is near 1, Vzz's sign and axis say little.", "The remaining notes are on the crystal's structure and ground state.", "Its volume ends 5% smaller than in the measured structure from which it began. The calculation leaves out thermal and zero-point expansion."]}, "run_times": {"this_property": ["r²SCAN+rVV10 single point with electric field gradients (60 atoms, 84 k-points): 26 s on 16 vCPUs (AMD EPYC).", "r²SCAN+rVV10 single point (60 atoms, 84 k-points): 76 s on 16 vCPUs (Intel Xeon).", "Together these used 27 vCPU-minutes."]}}